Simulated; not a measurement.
{"formula": "CaMgCrO4F", "space_group": "C2/c", "property": "magnetic ordering temperature, exchange couplings and magnons", "method": {"name": "r²SCAN+U (U = 1 eV on Cr) fit to collinear orders' energies, with a classical Monte Carlo", "program": "The DFT code and UppASD 6.0.2", "known_error": "On oxides and fluorides with a U it was mostly too low, and came within a quarter of the measured ordering temperature for 7 of 9 in our first test but only 1 of 11 in a second, where it gave 0.1 to 2 times the measured one, and it was far too high for a ferromagnetic iodide."}, "notes": ["These values belong to the calculated collinear order, which may well not be the real one, and another order would have others.", "The couplings are from the energies of collinear orders, with the relaxed crystal held. 16 runs were made, in cells of up to 32 atoms. The k-meshes have 48 to 100 points.", "The model leaves out anisotropy, which can hold a collinear order against a small gain.", "The Curie–Weiss temperature is much rougher than an ordering temperature, and can have the wrong sign where couplings compete.", "A coupling's neighbours are the number of such pairs that an atom of its first site has, on average.", "With the same couplings, quantum spins S would have mean-field and Curie–Weiss temperatures (S + 1)/S times as large as these classical ones.", "With a U the couplings and magnons may still be too strong. Classical spins order too low, which can hide that in the temperature.", "The remaining notes are on the crystal's structure and ground state.", "r²SCAN+U can choose the wrong magnetic order, or give one to a crystal that really has none."], "caution": "Some of these results are doubtful; see the notes after them.", "structure": {"cell": {"a": 6.661, "b": 8.969, "c": 7.075, "beta": 112.92}, "sites": [["Ca", "4e", 0, 0.3323, 0.25], ["Mg", "4a", 0, 0, 0], ["Cr", "4e", 0, 0.6777, 0.25], ["O", "8f", 0.1128, 0.212, 0.6205], ["O", "8f", 0.1742, 0.441, 0.922], ["F", "4e", 0, 0.0813, 0.25]], "relaxed_in": "r²SCAN+U (U = 1 eV on Cr)", "starting_structure": "a calculated one from the Open Quantum Materials Database"}, "values": {"neel_temperature_K": null, "mean_field_temperature_K": null, "curie_weiss_temperature_K": 1.7, "model_keeps_the_order": false, "magnon_bandwidth_meV": null, "mean_spins_with_what_they_induce_μB": {"Cr": 1.0}, "chief_couplings": [{"pair": "Cr–Cr", "distance_Å": 4.01, "neighbours": 2, "spins": "opposed", "J_meV": -0.52}, {"pair": "Cr–Cr", "distance_Å": 4.76, "neighbours": 2, "spins": "opposed", "J_meV": -0.14}, {"pair": "Cr–Cr", "distance_Å": 5.59, "neighbours": 4, "spins": "parallel", "J_meV": 0.28}, {"pair": "Cr–Cr", "distance_Å": 5.87, "neighbours": 2, "spins": "opposed", "J_meV": 0.32}, {"pair": "Cr–Cr", "distance_Å": 6.66, "neighbours": 2, "spins": "parallel", "J_meV": 0.01}, {"pair": "Cr–Cr", "distance_Å": 7.08, "neighbours": 2, "spins": "parallel", "J_meV": 0.01}]}, "ground_state": {"method": "r²SCAN+U", "program": "dft", "energy_above_hull_meV_per_atom": 51, "magnetic_order": "antiferromagnetic", "kind_of_order_is_decided_in_this_method": false}, "notes_on_the_results": {"notes": ["They are fitted to E = −Σ J e·e over pairs of unit vectors, so a positive J favours parallel spins. There are 7 couplings, out to 7.1 Å, which take in those of longer bonds. Of the couplings, 1 is too small to tell from none, and taken as none. The fit has no separate term for one bond within that reach, at 6.98 Å, so its coupling is either missing or taken in by others. The fit misses the energies by 0.01 meV per spin, where those energies span 1.8 meV per spin.", "All of one atom's couplings add up to: Cr +1.82 meV. In such a sum each counts as positive where it favours this order. In the model, parallel spins lie 0.69 meV per spin above this order, with the structure held.", "Cooled in UppASD, the model ends in a spiral or canted state, 0.13 meV per spin below this order. That gain is 12.5% of the cooled state's energy. In that state the Cr–Cr pairs at 5.59 Å that are parallel in this order have a mean cosine of +0.62, and the Cr–Cr pairs at 5.87 Å that are opposed in this order have a mean cosine of +0.48.", "In a classical Monte Carlo (UppASD) the cooled state orders at 4.8 K, against 7.9 K in mean field. Since that state isn't the collinear order that was calculated, neither of its temperatures is given as a value.", "The remaining notes are on the crystal's structure and ground state.", "The magnetic order is undecided, since the lowest states are too close to rank with confidence.", "The gap depends on the order: in r²SCAN+U and on the same k-points, another state, with a net moment of 1.0 μB per formula unit, has a gap that is 0.27 eV narrower.", "In our tests on oxides of tetravalent or pentavalent Cr, so narrow a gap in r²SCAN with a U was typically a quarter of HSE06's. So it may be several times too narrow, though the only one that we could set against measurement was too wide."]}, "run_times": {"this_property": ["r²SCAN+U single point, 16 runs (spin-polarised): from 13 s (16 atoms, 100 k-points) to 41 s (32 atoms, 50 k-points) on 16 vCPUs (AMD EPYC), summing to 6.3 min.", "UppASD, classical Heisenberg Monte Carlo temperature scan with the model's ground state (2 spins and 14 couplings per cell, supercells of some thousands of spins): 28 s on 16 vCPUs (AMD EPYC).", "Together these used 1.8 vCPU-hours."]}}